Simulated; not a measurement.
{"formula": "CrSO4·3H2O", "space_group": "Cc", "property": "effective masses", "method": {"name": "r²SCAN+U without spin–orbit coupling or phonons, as the bare bands' conductivity masses, averaged over each edge's carriers at 300 K", "program": "The DFT code and BoltzTraP2 26.3.1"}, "notes": ["A carrier's mass is the harmonic mean over directions.", "The distance to the next band is the least at one k-point, among the states within 0.1 eV of the edge.", "The moments are held in their order, which a real crystal may have lost at 300 K. Another order, even of nearly the same energy, can halve or double a heavy mass.", "Values are capped at 50 mₑ. A heavier mass is only rough, and the interpolation's noise can make it far too light.", "These masses can depend strongly on the U, and with the same U two codes differed by a quarter in one of our tests. Real carriers in such a crystal may hop as small polarons, which are left out.", "The remaining notes are on the crystal's structure and ground state.", "In our tests on oxides, the gap in r²SCAN with a U missed measured ones by 0.5 eV on average, and was about as often too wide as too narrow.", "r²SCAN+U can choose the wrong magnetic order, or give one to a crystal that really has none."], "caution": "Some of these results are doubtful; see the notes after them.", "structure": {"cell": {"a": 5.629, "b": 13.27, "c": 7.485, "beta": 95.21}, "sites": [["Cr", "4a", 0, 0.134, 0], ["H", "4a", 0.0501, 0.3348, 0.5351], ["H", "4a", 0.0862, 0.105, 0.3567], ["H", "4a", 0.1855, 0.3092, 0.7252], ["H", "4a", 0.2341, 0.1977, 0.2927], ["H", "4a", 0.3654, 0.0811, 0.7925], ["H", "4a", 0.3894, 0.0252, 0.9795], ["S", "4a", 0.2386, 0.3832, 0.0808], ["O", "4a", 0.021, 0.4406, 0.1118], ["O", "4a", 0.1684, 0.1321, 0.2563], ["O", "4a", 0.1829, 0.3006, 0.9518], ["O", "4a", 0.1996, 0.309, 0.5949], ["O", "4a", 0.3207, 0.0859, 0.9166], ["O", "4a", 0.3313, 0.3351, 0.2544], ["O", "4a", 0.4207, 0.4507, 0.0158]], "relaxed_in": "r²SCAN+U (U = 1 eV on Cr)", "starting_structure": "a calculated one from the Materials Project"}, "values": {"electron_mass_mₑ": 15, "electron_masses_by_direction_mₑ": {"at 2° from c": 5.3, "at 2° from the normal to the bc plane": "over 50", "along b": "over 50"}, "electron_density_of_states_mass_mₑ": 15, "effective_density_of_conduction_states_at_300_K_per_cm3": 1.5e+21, "distance_to_the_next_conduction_band_of_its_spin_eV": 0.0, "hole_mass_mₑ": "over 50", "hole_masses_by_direction_mₑ": {"at 17° from the normal to the bc plane": "over 50", "at 17° from c": "over 50", "along b": "over 50"}, "hole_density_of_states_mass_mₑ": 27, "effective_density_of_valence_states_at_300_K_per_cm3": 3.6e+21, "distance_to_the_next_valence_band_of_its_spin_eV": 0.0}, "ground_state": {"method": "r²SCAN+U", "program": "dft", "energy_above_hull_meV_per_atom": 62, "magnetic_order": "antiferromagnetic"}, "notes_on_the_results": {"notes": ["Electrons: 5.34 mₑ at 2° from c, 58 at 2° from the normal to the bc plane and over 14000 along b, with a harmonic mean of 14.7. Their density-of-states mass, with all bands and valleys, is 15.2 mₑ. At the edge's own wavevector, the next band of its spin lies 0.02 eV higher. Among the states within 0.1 eV of the edge, that vertical distance falls to zero.", "Holes: 100 mₑ at 17° from the normal to the bc plane, 210 at 17° from c and 500 along b, with a harmonic mean of 180. Their density-of-states mass, with all bands and valleys, is 27.3 mₑ. At the edge's own wavevector, the next band of its spin lies 0.01 eV lower. Among the states within 0.1 eV of the edge, that vertical distance falls to zero.", "The gap of these bands, 2.50 eV, is well under HSE06's, 4.49, but HSE06 can overstate the gaps of such compounds, so either may be the nearer.", "The magnetic cell is twice as large as the crystal's primitive cell. That folds the bands, so the next band can be the same one, brought from another wavevector."], "on_the_method": {"known_error": "We have no test on magnets or on bands as narrow as its electrons' and holes', whose masses depend strongly on the functional and the U, and whose real carriers often hop as small polarons."}}, "run_times": {"this_property": ["r²SCAN+U single point with band energies, 5 runs (60 atoms, 80 k-points, spin-polarised): from 79 s (bands at 2 k-points) to 6.2 min (bands at 320 k-points) on 16 vCPUs (AMD EPYC), summing to 19 min.", "BoltzTraP2, band interpolation and Boltzmann transport (60 atoms, 8 bands, 125 irreducible k-points): 3 s on 4 vCPUs (AMD EPYC).", "Together these used 5.0 vCPU-hours."]}}